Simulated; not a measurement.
{"formula": "Cr3NiN", "space_group": "P2_1/m", "property": "electric field gradients and quadrupole couplings", "method": {"name": "r²SCAN", "program": "our DFT code", "known_error": "In our tests on 74 crystals, none a known magnet or with a U, 83 quadrupole couplings lay typically 10% from the measured ones, but small ones can be far off, and in four salts with nearly degenerate d orbitals Fe's Mössbauer splittings were mostly 1.6 to 3 times too large."}, "notes": ["The gradients are for atoms at rest. Vzz is the tensor's principal value of largest size. A coupling is the size of eQVzz/h, for the isotope's tabulated quadrupole moment Q (Stone, IAEA, INDC(NDS)-0833, 2021). A site's number counts its element's sites in the structure's order.", "The gradient at Ni is less sure than the known error says. In our repeats of gradients over 0.3 × 10²¹ V/m² that passed our other checks, our DFT code's and VASP's sizes differed by over a quarter at 17 of 48 sites of Ni and 12 of 44 of Ir, against 4% of all others.", "The gradients are those of the magnetic state, whose order, uneven filling of the orbitals or slight distortion can give a site a gradient or an asymmetry that the structure's symmetry forbids. Where it makes a site's atoms differ, the largest is given. An NQR line leaves out the hyperfine field of that order, which would split it.", "The remaining notes are on the crystal's structure and ground state.", "r²SCAN can give a metal moments that are too large, or that the real one lacks, and can choose the wrong order.", "r²SCAN puts the magnetic metals Cr, Fe and Co too low in energy beside many of their compounds, so this crystal's energy above the hull may be too high."], "caution": "Some of these results are doubtful; see the notes after them.", "structure": {"cell": {"a": 2.753, "b": 8.025, "c": 5.213, "beta": 104.25}, "sites": [["Cr", "2e", 0.0625, 0.25, 0.0514], ["Cr", "4f", 0.3934, 0.0343, 0.7192], ["Ni", "2e", 0.7835, 0.25, 0.4922], ["N", "2a", 0, 0, 0]], "relaxed_in": "r²SCAN", "starting_structure": "a calculated one from the Alexandria database"}, "values": {"sites": {"Cr1": {"Vzz_1e21_V_per_m2": -3.15, "asymmetry": 0.27, "isotope": "53Cr", "quadrupole_coupling_size_MHz": 11.4, "highest_NQR_line_MHz": 5.78}, "Cr2": {"Vzz_1e21_V_per_m2": 4.27, "asymmetry": 0.27, "isotope": "53Cr", "quadrupole_coupling_size_MHz": 15.5, "highest_NQR_line_MHz": 7.83}, "Ni": {"Vzz_1e21_V_per_m2": 2.21, "asymmetry": 0.55, "isotope": "61Ni", "quadrupole_coupling_size_MHz": 8.67, "highest_NQR_line_MHz": 4.55}, "N": {"Vzz_1e21_V_per_m2": -0.65, "asymmetry": 0.93, "Vzz_axis": "at 20° to its shortest bond (to Cr)", "isotope": "14N", "quadrupole_coupling_size_MHz": 0.32, "highest_NQR_line_MHz": 0.315}}}, "ground_state": {"method": "r²SCAN", "program": "our DFT code", "energy_above_hull_meV_per_atom": 159, "magnetic_order": "antiferromagnetic"}, "notes_on_the_results": {"notes": ["By Löwdin's projections, N's p orbital along the axis of Vzz holds 1.43 electrons, and the two across it 1.43 each on average. These counts move charge from anions to cations, so they compare only between sites with like neighbours, and to about 0.03 electron. In our tests an imbalance of under 0.2 electron followed the gradient poorly.", "At Cr1, Cr2 and Ni, a coarser mesh of k-points may change the gradient by up to a quarter, or by 0.04 × 10²¹ V/m² where it is small.", "Where the asymmetry is near 1, Vzz's sign and axis say little.", "The remaining notes are on the crystal's structure and ground state.", "The crystal's relaxation began in space group Cmcm with 10 atoms in the primitive cell, and didn't keep that symmetry.", "Another structure of this formula, one built by analogy in space group P-4m2, lies 26 meV per atom below the crystal.", "Against the structure on which the magnetic orders were first compared, the lowest one's relaxation strains the crystal by up to 3.2% and shifts atoms by up to 0.14 Å."]}, "run_times": {"this_property": ["Our DFT code, r²SCAN single point with electric field gradients, 2 runs (20 atoms, spin-polarised): 2.7 min (384 k-points) and 4.0 min (924 k-points) on 16 vCPUs (Intel Xeon).", "Our DFT code, r²SCAN single point (20 atoms, 384 k-points, spin-polarised): 2.5 min on 16 vCPUs (Intel Xeon).", "Together these used 2.5 vCPU-hours."]}}